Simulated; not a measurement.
{"formula": "CsRbTlSb", "space_group": "Imm2", "property": "orbital make-up of the electronic states", "method": {"name": "r²SCAN+rVV10, with Löwdin's projections of the states", "program": "our DFT code", "known_error": "In our tests on 61 crystals, our DFT code and VASP agreed within 0.05 eV on a centre and 1 point on a share nine times in ten, but another choice of orbitals often changes a share by 10 to 60% of itself, and typically moves a centre by 0.1 eV, or by 0.3 for an early metal's d and 0.7 for a metal's p."}, "notes": ["Our DFT code projects the states on free atoms' orbitals, made orthogonal by Löwdin's method, and our own script averages over energy, so counts and shares are approximate.", "A shell's centre is the mean energy of the middle 80% of its filled states, over all its element's atoms, and its marks are the means around their 10% and 90% points. Its count includes its share of the bonds, so a formally empty shell has one too.", "Energies are from the valence-band top, and states are counted down to −17 eV. A shell may have gaps between its marks, so its centre is a mean and needn't be a level. Weight in a distant band can pull a mark far out, and the centre too.", "The shares of the highest filled and the lowest empty state are means over any states that are degenerate with them. Those within 0.3 eV can differ, since a flatter band nearby can outweigh that state.", "The rest of the states lies in shells that aren't named, such as most elements' outer s, or in no orbital, as between the atoms. Most metals' empty p shells aren't projected on, so their neighbours' counts and shares take in part of that weight.", "The empty d shell of Cs isn't projected on, so the other atoms' shares take in part of that weight.", "These states are calculated without spin–orbit coupling, which would split Cs 5p, Rb 4p, Sb 5p and Tl 6p, and could mix or swap the make-up of the band edges.", "The remaining notes are on the crystal's structure and ground state.", "With spin–orbit coupling a gap in r²SCAN+rVV10 is usually too narrow, so it needn't be nearer the real one than the gap without."], "caution": "The crystal's structure or ground state is in some doubt; see the notes after the results.", "structure": {"cell": {"a": 4.642, "b": 6.195, "c": 11.689}, "sites": [["Cs", "2a", 0, 0, 0], ["Rb", "2b", 0, 0.5, 0.1875], ["Tl", "2b", 0, 0.5, 0.767], ["Sb", "2a", 0, 0, 0.4279]], "relaxed_in": "r²SCAN+rVV10", "starting_structure": "a calculated one from the Alexandria database"}, "values": {"filled_shells": {"Cs 5p": {"electrons_per_atom": 5.9, "centre_eV": -10.09, "lower_mark_eV": -10.3, "upper_mark_eV": -9.6}, "Rb 4p": {"electrons_per_atom": 6.0, "centre_eV": -13.02, "lower_mark_eV": -13.1, "upper_mark_eV": -13.0}, "Tl 6s": {"electrons_per_atom": 1.7, "centre_eV": -6.22, "lower_mark_eV": -8.9, "upper_mark_eV": -3.3}, "Tl 6p": {"electrons_per_atom": 1.9, "centre_eV": null, "lower_mark_eV": null, "upper_mark_eV": -0.7}, "Sb 5s": {"electrons_per_atom": 1.7, "centre_eV": -8.39, "lower_mark_eV": -10.0, "upper_mark_eV": -5.7}, "Sb 5p": {"electrons_per_atom": 4.0, "centre_eV": -1.43, "lower_mark_eV": -4.1, "upper_mark_eV": -0.6}}, "shares_within_0.3_eV_of_the_valence_band_top_percent": {"Sb 5p": 58, "Tl 6p": 19, "Tl 6s": 11, "Sb 5s": 1, "the rest": 11}, "shares_within_0.3_eV_of_the_conduction_band_bottom_percent": {"Tl 6p": 74, "Sb 5p": 10, "Sb 5s": 1, "the rest": 15}, "shares_of_the_highest_filled_state_percent": {"Sb 5p": 55, "Tl 6p": 20, "Tl 6s": 12, "Sb 5s": 1, "the rest": 12}, "shares_of_the_lowest_empty_state_percent": {"Tl 6p": 77, "Sb 5p": 6, "Sb 5s": 2, "the rest": 15}}, "ground_state": {"method": "r²SCAN+rVV10", "program": "our DFT code", "energy_above_hull_meV_per_atom": 11, "magnetic_order": "none"}, "notes_on_the_results": {"notes": ["Part of Tl 6p lies far down, among the s bands, which pull its lower mark down to −8.9 eV, and can pull its centre too, which comes out at −2.18 eV, so neither is given as a value.", "The highest energy at which Cs 5p holds most of the states is −9.82 eV, and the next band begins 0.40 eV above that. The highest energy at which Rb 4p holds most of the states is −12.92 eV, and the next band begins 0.80 eV above that.", "The remaining notes are on the crystal's structure and ground state.", "In r²SCAN+rVV10, a gap as narrow as this crystal's is often half the real one, or less.", "Spin–orbit coupling takes the ground state's density of states at the Fermi level from 0.00 to 0.07 per eV per atom."]}, "run_times": {"this_property": ["Our DFT code, r²SCAN+rVV10 single point with density of states (4 atoms, 7×7×7 k-mesh, 13×13×13 k-mesh for the density of states): 32 s on 16 vCPUs (Intel Xeon)."]}}